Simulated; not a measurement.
{"formula": "CsYTeSe", "space_group": "R3m", "property": "refractive index and optical absorption", "method": {"name": "r²SCAN+rVV10 by independent particles, moved to HSE06's gap, without excitons, local fields, phonons or spin–orbit coupling", "program": "dft", "known_error": "In our tests on 54 crystals with direct gaps over 1.2 eV, it missed the refractive index measured below the gap by 3% on average, while Abbe numbers were about a quarter too high, and absorption near the edge was often only half the measured."}, "notes": ["If p, d or f levels of Te form a band edge, spin–orbit coupling mixes them, which can brighten a weak or forbidden transition, though not one that parity forbids, and can shrink the spread between polarisations.", "The onsets share the error of HSE06's gap. In our tests on 150 semiconductors to which it gave 1 to 4 eV, HSE06 missed the measured gap by 0.3 eV on average, and was up to about 1 eV too narrow in ionic ones.", "The remaining notes are on the crystal's structure and ground state.", "The gap in r²SCAN+rVV10 is typically 20 to 30% too narrow, by our tests.", "With spin–orbit coupling a gap in r²SCAN+rVV10 is usually too narrow, so it needn't be nearer the real one than the gap without."], "caution": "Some of these results are doubtful; see the notes after them.", "values": {"refractive_index_at_long_wavelengths": 2.38, "electronic_permittivity": 5.67, "refractive_index_at_589_nm": 2.6, "refractive_index_at_589_nm_by_polarisation": {"across c": 2.64, "along c": 2.5}, "birefringence_at_long_wavelengths": 0.068, "birefringence_at_589_nm": 0.139, "abbe_number": null, "onset_of_direct_absorption_at_1_per_μm_eV": 2.98, "onset_above_band_gap_eV": 0.79, "onset_of_direct_absorption_at_10_per_μm_eV": 3.09, "direct_absorption_at_589_nm_per_μm": 0, "efficiency_of_an_ideal_solar_cell_0.5_μm_thick_by_direct_absorption_percent": 4.5}, "structure": {"cell": {"a": 4.331, "c": 26.116}, "sites": [["Cs", "3a", 0, 0, 0], ["Y", "3a", 0, 0, 0.1596], ["Te", "3a", 0, 0, 0.5617], ["Se", "3a", 0, 0, 0.769]], "relaxed_in": "r²SCAN+rVV10", "starting_structure": "a calculated one from the Alexandria database"}, "ground_state": {"method": "r²SCAN+rVV10", "program": "dft", "energy_above_hull_meV_per_atom": 34, "magnetic_order": "none"}, "notes_on_the_results": {"notes": ["Every transition is moved up by 0.43 eV, which makes the least direct gap 2.56 eV, as in HSE06. The band gap in HSE06 is 2.20 eV, and without phonons nothing is absorbed between the two.", "The transition across r²SCAN+rVV10's least direct gap, at Γ, is weak: its Kane energy 2|p|²/m is 0.10 eV, as a mean over polarisations (0.15 across c and 0.00 along c). That is summed over the 2 transitions within about 0.03 eV of the lowest. The first transition at that point whose mean Kane energy is 1 eV or more lies 0.51 eV higher.", "Direct absorption that is under 1 per μm, but can still matter in a thick piece, begins at the least direct gap of 2.56 eV.", "Some polarisation reaches 1 per μm at 2.95 eV, and at 3.05 eV all of them do, a spread of 0.10 eV. By axis, it is first reached at 2.95 eV across c and 3.05 eV along c.", "Up to 10 eV, the mean ε₂, smoothed by 0.1 eV, has peaks of 8.1 at 3.4 eV and 8.5 at 6.2 eV.", "The mean index rises by 0.2331 from 656 to 486 nm, for an Abbe number of 6.9, which doesn't count, since the crystal absorbs at or near those wavelengths.", "Sunlight (AM1.5G) offers 10.7 mA/cm² above the band gap of 2.20 eV, of which a film 500 nm thick on a mirror, with no reflection at its front, absorbs 2.6 by direct transitions. With only the radiative loss of a perfect absorber with that gap, a film's efficiency would be 4.5%. With so indirect a gap a real film also absorbs with a phonon's help, as silicon does, and could be far more efficient.", "Spin–orbit coupling, which is left out, narrows the least direct gap by 0.27 eV, and may move the onsets by as much."]}, "run_times": {"this_property": ["HSE06 single point with band energies (4 atoms, 81 k-points, bands at 3 k-points): 24 s on 16 vCPUs (Intel Xeon).", "r²SCAN+rVV10 single point with independent-particle optics (4 atoms, 196 k-points, 56 bands, k·p interpolation between the k-points): 33 s on 4 vCPUs (Intel Xeon).", "r²SCAN+rVV10 single point with independent-particle optics (4 atoms, 196 k-points, 1 k-point for the optics, 14 empty bands): 28 s on 4 vCPUs (Intel Xeon).", "Together these used 10 vCPU-minutes."]}}